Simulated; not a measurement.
{"formula": "MnSe", "space_group": "Fm-3m", "property": "magnetic ordering temperature, exchange couplings and magnons", "method": {"name": "r²SCAN linear response, with a classical Monte Carlo", "program": "The DFT code and UppASD 6.0.2"}, "notes": ["The spins are turned slightly, with all the electrons free to relax, and the energy is mapped on E = −Σ J e·e over pairs of unit vectors, so a positive J favours parallel spins.", "The Curie–Weiss temperature is much rougher than an ordering temperature, and can have the wrong sign where couplings compete.", "A coupling's neighbours are the number of such pairs that an atom of its first site has, on average.", "With the same couplings, quantum spins S would have mean-field and Curie–Weiss temperatures (S + 1)/S times as large as these classical ones.", "The remaining notes are on the crystal's structure and ground state.", "A real form can lie above another if it is made at high pressure or temperature. DFT can also misrank two forms, as r²SCAN puts rutile above anatase, and hcp Co above bcc.", "The competing phase MnSe in space group F-43m has its ions in tetrahedra, and isn't the usual form, which is rock salt.", "r²SCAN can choose the wrong magnetic order, or give one to a crystal that really has none."], "caution": "Some of these results are doubtful; see the notes after them.", "structure": {"cell": {"a": 5.423}, "sites": [["Mn", "4a", 0, 0, 0], ["Se", "4b", 0.5, 0.5, 0.5]], "relaxed_in": "r²SCAN", "starting_structure": "a measured one from the Crystallography Open Database"}, "values": {"neel_temperature_K": 128, "mean_field_temperature_K": 184, "curie_weiss_temperature_K": -335, "model_keeps_the_order": true, "magnon_bandwidth_meV": 20, "fastest_magnon_speed_km_per_s": 11, "mean_spins_with_what_they_induce_μB": {"Mn": 4.81}, "chief_couplings": [{"pair": "Mn–Mn", "distance_Å": 3.83, "neighbours": 6, "spins": "parallel", "J_meV": -0.8}, {"pair": "Mn–Mn", "distance_Å": 3.83, "neighbours": 6, "spins": "opposed", "J_meV": -0.4}, {"pair": "Mn–Mn", "distance_Å": 5.42, "neighbours": 6, "spins": "opposed", "J_meV": -9.2}, {"pair": "Mn–Mn", "distance_Å": 6.64, "neighbours": 12, "spins": "opposed", "J_meV": -0.36}, {"pair": "Mn–Mn", "distance_Å": 6.64, "neighbours": 12, "spins": "parallel", "J_meV": -0.25}, {"pair": "Mn–Mn", "distance_Å": 7.67, "neighbours": 12, "spins": "parallel", "J_meV": -0.7}, {"pair": "Mn–Mn", "distance_Å": 8.57, "neighbours": 24, "spins": "half opposed", "J_meV": -0.38}]}, "measured": ["The measured magnetic order is antiferromagnetic, in a type-II pattern, at low temperature (quoted by Rojas Solorzano and Igram, arXiv:2611.08986, 2026).", "The measured Néel temperature is about 130 K, in a sample partly turned to the NiAs type, by neutron diffraction (quoted by Ingle et al., arXiv:1410.6562, 2014).", "A real order can be non-collinear, or repeat over a longer distance than any of the few arrangements that are calculated.", "Measured: Curie-Weiss temperature -373 K (α, B1).", "Measured: Curie-Weiss temperature -361 K (α, magnetic susceptibility).", "Measured: Néel temperature 150 K (approximate).", "Measured: Néel temperature 160 K."], "ground_state": {"method": "r²SCAN", "program": "dft", "energy_above_hull_meV_per_atom": 40, "magnetic_order": "antiferromagnetic"}, "notes_on_the_results": {"notes": ["In this calculation it is an insulator.", "All of one atom's couplings add up to: Mn +46.6 meV. In such a sum each counts as positive where it favours this order. The model fades them out between 7 and 14 Å, and each sum is of the faded ones, though the chief couplings are given whole. Pairs that the crystal's symmetry relates have different couplings in this order, which no Heisenberg model on a rigid lattice would give. The couplings are therefore averaged, and then add up to: Mn +47.7 meV. In the model, parallel spins lie 67 meV per spin above this order, with the structure held.", "In the model this order is stable against every small turn, so no spiral, canting or other order lies lower. That is for the averaged couplings. With those that were calculated, a small turn lowers this order's energy. But the DFT code, with all the couplings that its k-mesh gives and none faded out, warned that the order is unstable. So it is doubtful that the order holds, though the model keeps it.", "The magnons are from linear spin-wave theory without anisotropy. The long waves' speed in the slowest direction couldn't be settled.", "The response is on a k-mesh of 256 points, with a smearing of 0.05 eV.", "For Cr, Mn, Fe and Ni, r²SCAN's couplings are usually too strong (judging by Alaei et al., arXiv:2504.15764). Classical spins order too low, which partly hides that in the temperature.", "The remaining notes are on the crystal's structure and ground state.", "The crystal lies 40 meV per atom above another structure of this formula, a measured one (COD 1010117) in space group F-43m.", "Without a U, the gap in r²SCAN of a compound with moments on an open d shell can be several times too narrow."]}, "run_times": {"this_property": ["r²SCAN single point (4 atoms, 196 k-points, spin-polarised, light settings): 5 s on 4 vCPUs (AMD EPYC).", "r²SCAN single point with exchange couplings (4 atoms, 256 k-points, spin-polarised): 83 s on 4 vCPUs (Intel Xeon).", "UppASD, classical Heisenberg Monte Carlo temperature scan with the model's ground state and spin waves (2 spins and 320 couplings per cell, supercells of some thousands of spins): 2.2 min on 2 vCPUs (AMD EPYC).", "Together these used 10 vCPU-minutes."]}}